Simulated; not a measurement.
{"formula": "RbKCdF4", "space_group": "I4mm", "property": "spin–orbit splittings at the band edges", "method": {"name": "r²SCAN with spin–orbit coupling", "program": "dft", "known_error": "In our tests on 11 semiconductors with no atom heavier than tellurium, r²SCAN's split-off energies were typically 5% under the measured ones (in Carrier and Wei, arXiv:cond-mat/0403409), while its gaps are usually too narrow, and its spin splittings have had only one test against measurement (Sakano et al., arXiv:1205.3005)."}, "notes": ["The bands, and so the gap, were made self-consistent with spin–orbit coupling, with no atom moved.", "Coordinates of k are in the reciprocal axes of the conventional cell.", "The remaining notes are on the crystal's structure and ground state.", "The gap of a halide in r²SCAN is typically 25 to 35% too narrow, by our tests."], "values": {"r²SCAN_gap_without_the_coupling_eV": 4.6, "r²SCAN_gap_with_the_coupling_eV": 4.59, "valence_top_at": "zone-boundary point k = (0.5, 0.5, 0)", "conduction_bottom_at": "Γ", "valence_spin_splitting_meV": 0, "valence_spin_splitting_coefficient_α_eV_Å": "under 0.05", "conduction_spin_splitting_meV": 0, "conduction_spin_splitting_coefficient_α_eV_Å": "under 0.05"}, "structure": {"cell": {"a": 4.391, "c": 13.595}, "sites": [["Rb", "2a", 0, 0, 0], ["K", "2a", 0, 0, 0.2884], ["Cd", "2a", 0, 0, 0.6442], ["F", "2a", 0, 0, 0.4811], ["F", "2a", 0, 0, 0.8057], ["F", "4b", 0, 0.5, 0.1489]], "relaxed_in": "r²SCAN", "starting_structure": "a calculated one from the Alexandria database"}, "ground_state": {"method": "r²SCAN", "program": "dft", "energy_above_hull_meV_per_atom": 20, "magnetic_order": "none"}, "notes_on_the_results": {"notes": ["Without the coupling, neither edge is a threefold level that lies clear of the other bands, so no split-off energy is given.", "Spins at the valence edge: the band's two branches lie within 1 meV of each other. Near the zone-boundary point k = (0.5, 0.5, 0) they have no splitting that is linear in k, or one with a coefficient under 0.05 eV Å. The fit gives about 0.007, which is too small to be resolved here.", "Spins at the conduction edge: the band's two branches lie within 1 meV of each other. Near Γ they have no splitting that is linear in k, or one with a coefficient under 0.05 eV Å."]}, "run_times": {"this_property": ["r²SCAN+SOC single point with band energies (7 atoms, 64 k-points, with a search for the band edges over many further k-points): 15 s on 16 vCPUs (Intel Xeon)."]}}